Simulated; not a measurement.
{"formula": "Mg3SnTe4", "space_group": "I-42m", "property": "spin–orbit splittings at the band edges", "method": {"name": "r²SCAN with spin–orbit coupling", "program": "dft", "known_error": "In our tests on 11 semiconductors with no atom heavier than tellurium, r²SCAN's split-off energies were typically 5% under the measured ones (in Carrier and Wei, arXiv:cond-mat/0403409), while its gaps are usually too narrow, and its spin splittings have had only one test against measurement (Sakano et al., arXiv:1205.3005)."}, "notes": ["The bands, and so the gap, were made self-consistent with spin–orbit coupling, with no atom moved.", "Coordinates of k are in the reciprocal axes of the conventional cell.", "The remaining notes are on the crystal's structure and ground state.", "Without spin–orbit coupling, a narrow gap in r²SCAN+rVV10 of a compound of Sb, Te, Hg or Tl can be too wide as well as too narrow."], "values": {"r²SCAN_gap_without_the_coupling_eV": 1.16, "r²SCAN_gap_with_the_coupling_eV": 1.12, "valence_top_at": "near k = (0.42, 0, 0)", "conduction_bottom_at": "Γ", "valence_spin_splitting_meV": 32, "conduction_spin_splitting_meV": 0, "conduction_spin_splitting_coefficient_α_eV_Å": "under 0.05"}, "structure": {"cell": {"a": 6.629, "c": 13.143}, "sites": [["Mg", "2a", 0, 0, 0], ["Mg", "4d", 0, 0.5, 0.25], ["Sn", "2b", 0, 0, 0.5], ["Te", "8i", 0.2301, 0.2301, 0.1338]], "relaxed_in": "r²SCAN+rVV10", "starting_structure": "a calculated one from the Alexandria database"}, "ground_state": {"method": "r²SCAN+rVV10", "program": "dft", "energy_above_hull_meV_per_atom": 121, "magnetic_order": "none"}, "notes_on_the_results": {"notes": ["Without the coupling, neither edge is a threefold level that lies clear of the other bands, so no split-off energy is given.", "Spins at the valence edge: the band's two branches lie 32 meV apart. The edge is a valley away from the k-points at which time reversal makes them meet, so it has no linear coefficient. Of such points the band comes nearest to the edge at the zone-boundary point k = (0.5, 0, 0.5), 10 meV lower, near which its branches part by 2αk, with α of 0.25 eV Å across [1 0 2] and next to nothing along it.", "Spins at the conduction edge: the band's two branches lie within 1 meV of each other. Near Γ they have no splitting that is linear in k, or one with a coefficient under 0.05 eV Å. The fit gives about 0.034, which is too small to be resolved here."]}, "run_times": {"this_property": ["r²SCAN single point, 2 runs (8 atoms): 11 s (32 k-points) and 18 s (147 k-points) on 4 vCPUs (Intel Xeon).", "r²SCAN single point with band energies, 2 runs (8 atoms, 32 k-points): 31 s (bands at 40 k-points) and 36 s (bands at 32 k-points) on 4 vCPUs (Intel Xeon).", "r²SCAN+SOC single point with band energies (8 atoms, 32 k-points, with a search for the band edges over many further k-points): 33 s on 16 vCPUs (AMD EPYC).", "Together these used 15 vCPU-minutes."]}}